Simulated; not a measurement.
{"formula": "Ta2V3Fe", "space_group": "R-3m", "property": "electric field gradients and quadrupole couplings", "method": {"name": "r²SCAN", "program": "dft", "known_error": "In our tests on 74 crystals, none a known magnet or with a U, 83 quadrupole couplings lay typically 10% from the measured ones, but small ones can be far off, and in four salts with nearly degenerate d orbitals Fe's Mössbauer splittings were mostly 1.6 to 3 times too large."}, "notes": ["The gradients are for atoms at rest. Vzz is the tensor's principal value of largest size. A coupling is the size of eQVzz/h, for the isotope's tabulated quadrupole moment Q (Stone, IAEA, INDC(NDS)-0833, 2021).", "Spin–orbit coupling is left out, which can move the gradients at and beside Ta. In our tests it moved some heavy elements' by next to nothing, and Bi's in Bi₂Se₃ by over half.", "The gradients are those of the magnetic state, whose order, uneven filling of the orbitals or slight distortion can give a site a gradient or an asymmetry that the structure's symmetry forbids. Where it makes a site's atoms differ, the largest is given. An NQR line leaves out the hyperfine field of that order, which would split it.", "The remaining notes are on the crystal's structure and ground state.", "r²SCAN can give a metal moments that are too large, or that the real one lacks, and can choose the wrong order."], "caution": "Some of these results are doubtful; see the notes after them.", "structure": {"cell": {"a": 4.99, "c": 12.046}, "sites": [["Ta", "6c", 0, 0, 0.3734], ["V", "9d", 0.5, 0, 0.5], ["Fe", "3a", 0, 0, 0]], "relaxed_in": "r²SCAN", "starting_structure": "a calculated one from the Alexandria database"}, "values": {"sites": {"Ta": {"Vzz_1e21_V_per_m2": -7.42, "asymmetry": 0.0, "isotope": "181Ta", "quadrupole_coupling_size_MHz": 569, "highest_NQR_line_MHz": 122}, "V": {"Vzz_1e21_V_per_m2": -1.32, "asymmetry": 0.41, "Vzz_axis": "at 47° to its shortest bond (to Fe)", "isotope": "51V", "quadrupole_coupling_size_MHz": 1.66, "highest_NQR_line_MHz": 0.35}, "Fe": {"Vzz_1e21_V_per_m2": -1.25, "asymmetry": 0.0}}}, "ground_state": {"method": "r²SCAN", "program": "dft", "energy_above_hull_meV_per_atom": 0, "magnetic_order": "antiferromagnetic"}, "notes_on_the_results": {"notes": ["By Löwdin's projections, V's d orbitals hold 4.02 electrons, and dxy + dx²−y² − (dxz + dyz)/2 − dz² is +0.12, with z along the axis of Vzz. These counts move charge from anions to cations, so they compare only between sites with like neighbours, and to about 0.03 electron. A positive imbalance makes Vzz more positive, but uneven p orbitals, which aren't counted, often outweigh it.", "At Ta and Fe, a coarser mesh of k-points may change the gradient by up to a quarter, or by 0.04 × 10²¹ V/m² where it is small."]}, "run_times": {"this_property": ["r²SCAN single point with electric field gradients, 2 runs (12 atoms, spin-polarised): 17 s (500 k-points) and 41 s (1,323 k-points) on 16 vCPUs (AMD EPYC).", "r²SCAN single point (12 atoms, 512 k-points, spin-polarised): 27 s on 16 vCPUs (AMD EPYC).", "Together these used 23 vCPU-minutes."]}}